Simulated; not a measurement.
{"molecule": "BH2(NiPr2)", "what": "How (diisopropylamino)borane ionises, takes up an electron and breaks into ions, in the gas", "formula": "C6H16BN", "ligands": {"NiPr2": "diisopropylamido"}, "about": "Each species is calculated as one molecule in vacuum, in its lowest form found. Molecules are chosen to fill series, and some have never been made.", "series": ["The ions of MH2(NiPr2), in the gas", "The ions of B(NiPr2)X2, in the gas", "The ions of BH2X, in the gas", "Ions by the loss of H from MH2(NiPr2), in the gas", "Ions by the loss of X from B(NiPr2)X2, in the gas", "Ions by the loss of H from BH2X, in the gas", "Ions by the loss of NiPr2 from MH2(NiPr2), in the gas", "Ions by the loss of NiPr2 from B(NiPr2)X2, in the gas", "Ions by the loss of X from BH2X, in the gas"], "method": {"program": "PySCF 2.15.1, with density fitting. Our own code converges most of its orbitals, by direct minimisation, moves the atoms, and does some of its sums in a faster order.", "structures": "Relaxed in ωB97X-D3(BJ) and def2-TZVP (def2-SVP on C and H past 12 atoms), with core potentials beyond Kr, and with diffuse s and p functions for an anion. Differences of its forces gave the harmonic vibrations. Hirshfeld's charges and spins rest on spherical, spin-restricted Hartree–Fock atoms in their ground configurations, with fractional fillings.", "search": "A neutral's shapes, conformers and spins were searched with the learned potential OrbMol-v2, and then with DFT. Each ion was relaxed in its likely spins, first in def2-SVP, from the neutral's structure, from forms that the potential proposed and, with up to 8 atoms, from stretched and bent ones. NiPr2⁺ also started with a hydrogen moved on to the radical's N, O or S. An ion is given in the lowest form that any start reached, even if its bonds changed. Other isomers weren't searched for, and may lie lower.", "energies": "Differences of single points on those structures, with all electrons and scalar relativity (X2C), in x2c-TZVPPall with diffuse s, p and d functions (on H, x2c-TZVPall with a diffuse s). Each electronic state is the lowest found in ωB97X-D3(BJ), and the other methods start from it. Open shells are unrestricted, and so is a singlet where that was found to lower it. The main method is ωB97M-V, whose VV10 term is added after convergence, and B2GP-PLYP is a double hybrid. Each species has the spin that is lowest in ωB97M-V, unless all three other functionals put another lower. PBE0, and r²SCAN more so, tend to spread a hole or an extra electron too widely, which makes such ions too stable. An anion counts only if it holds its electron, in ωB97M-V and at its own structure, since the energy of one that doesn't depends on the basis.", "CCSD(T)": "On BHandHLYP's determinant of the same state, in x2c-QZVPPall with diffuse s to f functions (on H, x2c-TZVPPall with diffuse s and p). The empty orbitals are cut to the natural ones with fillings over about 10⁻⁴, and MP2 adds the rest. The valence is correlated, with the outer core of groups 1 to 12 and the filled d shell of groups 13 and 14. It isn't extrapolated to a complete basis.", "shared_terms": "Every method's value includes the same spin–orbit shift, from two-component X2C with Boettger's screening, in a split-valence basis, with 30% exact and 70% non-collinear Slater exchange, whose spin part is scaled where a transition metal's spin would otherwise change. In tests that scaling itself lowered a state by up to 0.14 eV (2% of an ionisation energy), and which states had it isn't recorded. The shift can also miss much of a degenerate level's lowering, which matters most in small radicals of heavy metals. Adiabatic values and thresholds are for 0 K, with the same unscaled zero-point energies. Vertical ones have none. An affinity is positive where the anion lies below the neutral.", "neutrals_whose_search_was_refined_in_PBE0-D3(BJ)_in_dft": ["BH2(NiPr2)", "BH2", "NiPr2"]}, "checks_against_measurements": ["On 58 measured vertical ionisation energies of main-group molecules (all closed-shell, and mostly halides, hydrides and organics), ωB97M-V is off by a mean of 0.14 eV (1.3%), which passes the limit of 3% that was set beforehand, as do its trends. Its mean signed error is -0.7%, and its largest is 0.64 eV. Its differences between related molecules are 8% off, and 123 of the 123 that are clearly not zero have the right sign. The other methods' mean errors are PBE0-D3(BJ) 2.6% on 58, r²SCAN-D4 3.9% on 58, B2GP-PLYP-D3(BJ) 1.5% on 58, CCSD(T) 0.8% on 57.", "On 34 measured adiabatic ionisation energies of main-group molecules (mostly small hydrides, halides and alkyls, and none of Ga, In, Sn or Zn), ωB97M-V is off by a mean of 0.16 eV (1.6%), which passes the limit of 3% that was set beforehand, as do its trends. It had no case like this one, so this counts as unchecked.", "On 16 measured thresholds of dissociative ionisation (of halomethanes, three hydrides and three carbonyls), ωB97M-V is off by a mean of 0.25 eV (2.1%), which passes the limit of 3% that was set beforehand, as do its trends. It had no case like this one, so this counts as unchecked.", "Vertical affinities and the other thresholds have no check of their own."], "check_of_the_search": "120 of these molecules, of up to 25 atoms, were drawn at random and calculated again from other starts, with twice the search. Of 63 main-group ones, 59 kept their ionisation energies and adiabatic affinity within 0.05 eV (about 0.5% of an ionisation energy), and in 1 a value changed by over 0.2 eV or only one search found the ion. Of 57 with a transition metal, 54 kept their ionisation energies and adiabatic affinity within 0.05 eV (about 0.5% of an ionisation energy), and in none a value changed by over 0.2 eV or only one search found the ion.", "check_in_a_second_code": "Psi4 1.11 repeated ωB97M-V's single points for 56 small molecules drawn at random, from its own first guess and with no search for the electronic state. Of 99 adiabatic ionisation energies and affinities, 88 agree within 0.02 eV (about 0.2% of an ionisation energy, or 1% of an affinity), and 9 differ by over 0.1 eV. In 8 of those Psi4's total energies are the higher, as they would be if it stopped in a higher state. The median difference is 0.3 meV. ", "doubts": ["Some of these results are doubtful; see the notes after them."], "ionisation": {"vertical_ionisation_energy": {"eV": {"ωB97M-V": 9.13, "PBE0-D3(BJ)": 8.94, "r²SCAN-D4": 8.84, "B2GP-PLYP-D3(BJ)": 9.11, "CCSD(T)": 9.22}, "agreement": "They agree on its sign, and span 0.38 eV (4% of ωB97M-V's).", "of_which_eV": {"spin–orbit": 0.0}}, "adiabatic_ionisation_energy": {"eV": {"ωB97M-V": 8.62, "PBE0-D3(BJ)": 8.44, "r²SCAN-D4": 8.32, "B2GP-PLYP-D3(BJ)": 8.6, "CCSD(T)": 8.72}, "agreement": "They agree on its sign, and span 0.40 eV (5% of ωB97M-V's).", "of_which_eV": {"zero-point": -0.08, "spin–orbit": 0.0}}, "the_ion's_relaxation_from_the_neutral's_structure_in_ωB97M-V_eV": -0.42, "the_orbital_that_is_emptied_in_ωB97M-V": {"percent_on": {"N 2p": 58, "C 2p": 19, "B 2p": 15}, "rms_radius_Å": 1.6, "without_that_electron_it_is_a": "doublet"}}, "attachment": {"notes": ["At the neutral's structure, BH2(NiPr2)⁻ isn't bound in these calculations, so no vertical affinity is given.", "No form of BH2(NiPr2)⁻ was found that holds its electron and lies less than 1 eV above BH2(NiPr2), in ωB97X-D3(BJ) and without zero-point energy."]}, "breaking": {"a_threshold_is": "The least energy that an electron has to bring, for two parts at rest in their lowest forms. An ion can appear later than that, since no barrier or rate of breaking is calculated, and attachment happens only at the molecule's resonances, which aren't calculated either. A negative threshold means that the step gives out energy. To break a bond into neutrals or an ion pair, an electron usually has to excite the molecule first, which can take several eV more than the energy given. Only the breaks that are listed were calculated, and another, such as one within a ligand or the loss of H2 or HX, may need less.", "breaks": [{"parts": [{"species": "BH(NiPr2)", "name": "(diisopropylamido)hydridoboron", "spins": {"BH(NiPr2)": "doublet", "BH(NiPr2)⁺": "singlet", "BH(NiPr2)⁻": "singlet"}, "in_ωB97M-V_eV": {"adiabatic ionisation energy": 5.69, "adiabatic electron affinity": 0.04}}, {"species": "H", "name": "hydrogen atom", "spins": {"H": "doublet", "H⁺": "singlet", "H⁻": "singlet"}, "in_ωB97M-V_eV": {"adiabatic ionisation energy": 13.45, "adiabatic electron affinity": 0.76}}], "thresholds": [{"bond dissociation energy at 0 K": "BH2(NiPr2) → BH(NiPr2) + H", "eV": {"ωB97M-V": 4.55, "PBE0-D3(BJ)": 4.31, "r²SCAN-D4": 4.27, "B2GP-PLYP-D3(BJ)": 4.43, "CCSD(T)": 4.5}, "agreement": "They agree on its sign, and span 0.28 eV (6% of ωB97M-V's).", "of_which_eV": {"zero-point": -0.3, "spin–orbit": 0.0}}, {"dissociative ionisation": "e⁻ + BH2(NiPr2) → BH(NiPr2)⁺ + H + 2 e⁻", "eV": {"ωB97M-V": 10.24, "PBE0-D3(BJ)": 10.19, "r²SCAN-D4": 10.2, "B2GP-PLYP-D3(BJ)": 10.19, "CCSD(T)": 10.34}, "agreement": "They agree on its sign, and span 0.15 eV (1% of ωB97M-V's).", "of_which_eV": {"zero-point": -0.3, "spin–orbit": 0.0}, "dissociation_energy_of_BH2(NiPr2)⁺_into_these_in_ωB97M-V_eV": 1.62}, {"dissociative ionisation": "e⁻ + BH2(NiPr2) → BH(NiPr2) + H⁺ + 2 e⁻", "eV": {"ωB97M-V": 18.01, "PBE0-D3(BJ)": 17.95, "r²SCAN-D4": 17.87, "B2GP-PLYP-D3(BJ)": 18.0, "CCSD(T)": 18.1}, "agreement": "They agree on its sign, and span 0.23 eV (1% of ωB97M-V's).", "of_which_eV": {"zero-point": -0.3, "spin–orbit": 0.0}, "dissociation_energy_of_BH2(NiPr2)⁺_into_these_in_ωB97M-V_eV": 9.39}, {"dissociative attachment": "e⁻ + BH2(NiPr2) → BH(NiPr2)⁻ + H", "eV": {"ωB97M-V": 4.52, "PBE0-D3(BJ)": 4.45, "r²SCAN-D4": 4.42, "B2GP-PLYP-D3(BJ)": 4.56, "CCSD(T)": 4.45}, "agreement": "They agree on its sign, and span 0.14 eV (3% of ωB97M-V's).", "of_which_eV": {"zero-point": -0.37, "spin–orbit": 0.0}}, {"dissociative attachment": "e⁻ + BH2(NiPr2) → BH(NiPr2) + H⁻", "eV": {"ωB97M-V": 3.79, "PBE0-D3(BJ)": 3.73, "r²SCAN-D4": 3.59, "B2GP-PLYP-D3(BJ)": 3.92, "CCSD(T)": 3.78}, "agreement": "They agree on its sign, and span 0.33 eV (9% of ωB97M-V's).", "of_which_eV": {"zero-point": -0.3, "spin–orbit": 0.0}}, {"ion pair": "e⁻ + BH2(NiPr2) → BH(NiPr2)⁺ + H⁻ + e⁻", "eV": {"ωB97M-V": 9.48, "PBE0-D3(BJ)": 9.6, "r²SCAN-D4": 9.52, "B2GP-PLYP-D3(BJ)": 9.68, "CCSD(T)": 9.62}, "agreement": "They agree on its sign, and span 0.20 eV (2% of ωB97M-V's).", "of_which_eV": {"zero-point": -0.3, "spin–orbit": 0.0}}]}, {"parts": [{"species": "BH2", "name": "boron dihydride", "spins": {"BH2": "doublet", "BH2⁺": "singlet", "BH2⁻": "triplet"}, "in_ωB97M-V_eV": {"adiabatic ionisation energy": 8.16, "adiabatic electron affinity": 0.27}}, {"species": "NiPr2", "name": "diisopropylaminyl radical", "spins": {"NiPr2": "doublet", "NiPr2⁺": "singlet", "NiPr2⁻": "singlet"}, "in_ωB97M-V_eV": {"adiabatic ionisation energy, to NiPr2⁺ (rearranged)": 4.59, "adiabatic electron affinity": 0.74}, "notes": ["NiPr2⁺ has 1 stretched or broken C–H bond (1.97 Å) and 1 new N–H contact at a bonding distance (1.02 Å).", "In the search's def2-SVP, the lowest form with the neutral's bonds is a triplet 3.8 eV higher, which may not be a minimum."]}], "thresholds": [{"bond dissociation energy at 0 K": "BH2(NiPr2) → BH2 + NiPr2", "eV": {"ωB97M-V": 5.63, "PBE0-D3(BJ)": 5.43, "r²SCAN-D4": 5.23, "B2GP-PLYP-D3(BJ)": 5.52, "CCSD(T)": 5.59}, "agreement": "They agree on its sign, and span 0.40 eV (7% of ωB97M-V's).", "of_which_eV": {"zero-point": -0.33, "spin–orbit": 0.0}}, {"dissociative ionisation": "e⁻ + BH2(NiPr2) → BH2⁺ + NiPr2 + 2 e⁻", "eV": {"ωB97M-V": 13.79, "PBE0-D3(BJ)": 13.86, "r²SCAN-D4": 13.77, "B2GP-PLYP-D3(BJ)": 13.72, "CCSD(T)": 13.8}, "agreement": "They agree on its sign, and span 0.14 eV (1% of ωB97M-V's).", "of_which_eV": {"zero-point": -0.25, "spin–orbit": 0.0}, "dissociation_energy_of_BH2(NiPr2)⁺_into_these_in_ωB97M-V_eV": 5.17}, {"dissociative ionisation": "e⁻ + BH2(NiPr2) → BH2 + NiPr2⁺ (rearranged) + 2 e⁻", "eV": {"ωB97M-V": 10.22, "PBE0-D3(BJ)": 10.07, "r²SCAN-D4": 9.97, "B2GP-PLYP-D3(BJ)": 10.1, "CCSD(T)": 10.27}, "agreement": "They agree on its sign, and span 0.30 eV (3% of ωB97M-V's).", "of_which_eV": {"zero-point": -0.25, "spin–orbit": 0.0}, "dissociation_energy_of_BH2(NiPr2)⁺_into_these_in_ωB97M-V_eV": 1.61}, {"dissociative attachment": "e⁻ + BH2(NiPr2) → BH2⁻ + NiPr2", "eV": {"ωB97M-V": 5.36, "PBE0-D3(BJ)": 5.03, "r²SCAN-D4": 4.74, "B2GP-PLYP-D3(BJ)": 5.37, "CCSD(T)": 5.33}, "agreement": "They agree on its sign, and span 0.63 eV (12% of ωB97M-V's).", "of_which_eV": {"zero-point": -0.35, "spin–orbit": 0.0}}, {"dissociative attachment": "e⁻ + BH2(NiPr2) → BH2 + NiPr2⁻", "eV": {"ωB97M-V": 4.89, "PBE0-D3(BJ)": 4.8, "r²SCAN-D4": 4.57, "B2GP-PLYP-D3(BJ)": 4.78, "CCSD(T)": 4.77}, "agreement": "They agree on its sign, and span 0.32 eV (7% of ωB97M-V's).", "of_which_eV": {"zero-point": -0.43, "spin–orbit": 0.0}}, {"ion pair": "e⁻ + BH2(NiPr2) → BH2⁻ + NiPr2⁺ (rearranged) + e⁻", "eV": {"ωB97M-V": 9.95, "PBE0-D3(BJ)": 9.67, "r²SCAN-D4": 9.48, "B2GP-PLYP-D3(BJ)": 9.96, "CCSD(T)": 10.01}, "agreement": "They agree on its sign, and span 0.53 eV (5% of ωB97M-V's).", "of_which_eV": {"zero-point": -0.27, "spin–orbit": 0.0}}]}], "notes": ["In ωB97M-V the lowest dissociative ionisation here is e⁻ + BH2(NiPr2) → BH2 + NiPr2⁺ (rearranged) + 2 e⁻, at 10.22 eV. It's the lowest in the other methods too.", "Of the thresholds given, the lowest whose ion keeps its own bonds is e⁻ + BH2(NiPr2) → BH(NiPr2)⁺ + H + 2 e⁻, at 10.24 eV.", "In ωB97M-V the lowest dissociative attachment here is e⁻ + BH2(NiPr2) → BH(NiPr2) + H⁻, at 3.79 eV. It's the lowest in the other methods too."]}, "structures": [{"species": "BH2(NiPr2)", "spin": "singlet", "in_ωB97X-D3(BJ)": {"parts": [{"part": "B", "count": 1, "Hirshfeld_charge_e": 0.09}, {"part": "H", "count": 2, "distances_Å": {"B–H": 1.201}, "Hirshfeld_charge_e": -0.07}, {"part": "NiPr2", "count": 1, "distances_Å": {"B–N": 1.387}, "Hirshfeld_charge_e": 0.06}], "angles_degrees": {"H–B–H": [121], "H–B–N": [119, 120]}, "zero_point_energy_eV": 5.974, "atoms_Å": "B 0.000 0.000 0.000; H 0.817 0.521 -0.709; H -0.158 0.373 1.131; C -0.992 -0.493 -2.892; C -0.637 -1.563 -1.859; C 0.754 -2.153 -2.096; N -0.775 -1.046 -0.480; C -1.784 -1.704 0.367; C -3.201 -1.517 -0.183; C -1.451 -3.177 0.614; H -2.004 -0.100 -2.715; H -0.954 -0.911 -3.911; H -0.283 0.347 -2.841; H -1.365 -2.381 -1.968; H 0.977 -2.935 -1.354; H 0.820 -2.598 -3.101; H 1.526 -1.373 -2.014; H -1.730 -1.183 1.334; H -3.426 -0.448 -0.317; H -3.336 -2.022 -1.153; H -3.939 -1.942 0.515; H -2.173 -3.618 1.319; H -0.442 -3.280 1.042; H -1.494 -3.771 -0.314"}}, {"species": "BH2(NiPr2)⁺", "spin": "doublet", "⟨S²⟩_in_ωB97M-V": 0.76, "starts_relaxed": {"by the learned potential": 30, "by DFT": 3}, "in_ωB97X-D3(BJ)": {"parts": [{"part": "B", "count": 1, "Hirshfeld_charge_e": 0.26, "Hirshfeld_spin": 0.06}, {"part": "H", "count": 2, "distances_Å": {"B–H": 1.192}, "Hirshfeld_charge_e": -0.01, "Hirshfeld_spin": 0.04}, {"part": "NiPr2", "count": 1, "distances_Å": {"B–N": 1.472}, "Hirshfeld_charge_e": 0.76, "Hirshfeld_spin": 0.87}], "angles_degrees": {"H–B–H": [124], "H–B–N": [118]}, "zero_point_energy_eV": 5.889, "atoms_Å": "B 0.000 0.000 0.000; H -1.076 -0.041 -0.511; H 0.222 0.535 1.042; C 1.952 1.566 -1.356; C 2.324 0.123 -1.023; C 3.286 0.007 0.176; N 1.123 -0.647 -0.698; C 1.039 -2.059 -1.069; C 0.252 -2.835 -0.015; C 0.407 -2.132 -2.473; H 2.862 2.130 -1.609; H 1.488 2.074 -0.494; H 1.270 1.618 -2.218; H 2.781 -0.373 -1.894; H 4.223 0.516 -0.090; H 2.864 0.493 1.068; H 3.517 -1.042 0.411; H 2.077 -2.424 -1.127; H -0.789 -2.477 0.058; H 0.206 -3.896 -0.300; H 0.729 -2.769 0.974; H 0.978 -1.545 -3.206; H -0.633 -1.777 -2.455; H 0.412 -3.184 -2.794"}}], "notes_on_the_results": {"doubts": ["The singlet of BH2⁻ lies too close to its triplet to be sure of its spin."]}, "run_times": ["ωB97X-D3(BJ) relaxations of a neutral species, with its vibrations, and its single points in four functionals and with spin–orbit coupling, and its ions at that structure, its Hartree–Fock orbitals and its dipole in small fields, in PySCF, 3 runs (21 to 24 atoms): 937 to 1,395 s each on 8 vCPUs (AMD EPYC, Intel Xeon).", "CCSD(T) in a quadruple-zeta basis, in PySCF, 8 runs (23 to 24 atoms): 550 to 6,726 s each on 32 vCPUs (AMD EPYC, Intel Xeon).", "search over the ions' shapes, conformers and spins, with the learned potential OrbMol-v2, 4 runs (3 to 24 atoms): 17 to 314 s each on 4 vCPUs (AMD EPYC).", "ωB97X-D3(BJ) relaxations of a cation, with its vibrations, and its single points in four functionals and with spin–orbit coupling, in PySCF, 3 runs (21 to 24 atoms): 825 to 1,208 s each on 8 vCPUs (AMD EPYC, Intel Xeon).", "ωB97X-D3(BJ) relaxations of an anion, in PySCF (24 atoms): 444 s on 8 vCPUs (AMD EPYC).", "search over shapes, conformers and spins, with the learned potential OrbMol-v2 (23 atoms): 66 s on 4 vCPUs (AMD EPYC).", "ωB97X-D3(BJ) relaxations of an anion, with its vibrations, and its single points in four functionals and with spin–orbit coupling, in PySCF, 2 runs (21 to 23 atoms): 511 to 1,257 s each on 8 vCPUs (AMD EPYC).", "ωB97X-D3(BJ) relaxations of a neutral species, with its vibrations, and its single points in four functionals and with spin–orbit coupling, and its ions at that structure, its Hartree–Fock orbitals and its dipole in small fields, in PySCF, 2 runs (1 to 3 atoms): 6 to 33 s each on 4 vCPUs (AMD EPYC).", "CCSD(T) in a quadruple-zeta basis, in PySCF, 6 runs (1 to 3 atoms): 4 to 11 s each on 4 vCPUs (AMD EPYC).", "ωB97X-D3(BJ) relaxations of a cation, with its vibrations, and its single points in four functionals and with spin–orbit coupling, in PySCF, 2 runs (1 to 3 atoms): 4 to 16 s each on 4 vCPUs (AMD EPYC, Intel Xeon).", "ωB97X-D3(BJ) relaxations of an anion, with its vibrations, and its single points in four functionals and with spin–orbit coupling, in PySCF, 2 runs (1 to 3 atoms): 4 to 53 s each on 4 vCPUs (AMD EPYC).", "CCSD(T) in a quadruple-zeta basis, in PySCF, 6 runs (21 atoms): 470 to 5,085 s each on 16 vCPUs (AMD EPYC)."]}